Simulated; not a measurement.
{"formula": "LaFeO3", "space_group": "Pnma", "property": "effective masses", "method": {"name": "r²SCAN+U without spin–orbit coupling or phonons, as the bare bands' conductivity masses, averaged over each edge's carriers at 300 K", "program": "The DFT code and BoltzTraP2 26.3.1", "known_error": "We have no test on magnets or on bands as narrow as its electrons', whose masses depend strongly on the functional and the U, and whose real carriers often hop as small polarons."}, "notes": ["A carrier's mass is the harmonic mean over directions.", "The distance to the next band is the least at one k-point, among the states within 0.1 eV of the edge.", "The moments are held in their order, which a real crystal may have lost at 300 K. Another order, even of nearly the same energy, can halve or double a heavy mass.", "These masses can depend strongly on the U, and with the same U two codes differed by a quarter in one of our tests. Real carriers in such a crystal may hop as small polarons, which are left out.", "Coordinates of k are in the reciprocal axes of the conventional cell.", "The remaining notes are on the crystal's structure and ground state.", "In our tests on oxides, the gap in r²SCAN with a U missed measured ones by 0.5 eV on average, and was about as often too wide as too narrow.", "r²SCAN+U can choose the wrong magnetic order, or give one to a crystal that really has none."], "values": {"electron_mass_mₑ": 12, "electron_masses_by_direction_mₑ": {"along a": 7.4, "along b": 13, "along c": 24}, "electron_density_of_states_mass_mₑ": 13, "effective_density_of_conduction_states_at_300_K_per_cm3": 1.2e+21, "conduction_bottom_at": "Γ", "distance_to_the_next_conduction_band_of_its_spin_eV": 0.0, "hole_mass_mₑ": 1.2, "hole_masses_by_direction_mₑ": {"along a": 0.82, "along c": 1.1, "along b": 2.4}, "hole_density_of_states_mass_mₑ": 1.6, "effective_density_of_valence_states_at_300_K_per_cm3": 5e+19, "valence_top_at": "zone-boundary point k = (0, 0.5, 0.5)", "distance_to_the_next_valence_band_of_its_spin_eV": 0.0}, "structure": {"cell": {"a": 5.588, "b": 7.868, "c": 5.558}, "sites": [["La", "4c", 0.0328, 0.25, 0.4928], ["Fe", "4a", 0, 0, 0], ["O", "4c", 0.4838, 0.25, 0.5768], ["O", "8d", 0.2157, 0.541, 0.7163]], "relaxed_in": "r²SCAN+U (U = 2.5 eV on Fe)", "starting_structure": "a measured one from the Crystallography Open Database"}, "ground_state": {"method": "r²SCAN+U", "program": "dft", "energy_above_hull_meV_per_atom": 0, "magnetic_order": "antiferromagnetic"}, "notes_on_the_results": {"notes": ["The conduction band comes within 0.02 eV of its bottom at the zone-boundary point k = (0, 0.5, 0.5) too."]}, "run_times": {"this_property": ["r²SCAN+U single point with band energies, 6 runs (20 atoms, 150 k-points, spin-polarised): from 38 s (bands at 67 k-points) to 1.8 min (bands at 320 k-points) on 16 vCPUs, summing to 6.9 min.", "BoltzTraP2, band interpolation and Boltzmann transport (20 atoms, 20 bands, 663 irreducible k-points): 47 s on 4 vCPUs (AMD EPYC).", "Together these used 1.9 vCPU-hours."]}}